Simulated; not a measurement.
{"formula": "Y6Pt2Se3S", "space_group": "C2/m", "property": "plasma frequency and Fermi velocity", "method": {"name": "r²SCAN", "program": "The DFT code and BoltzTraP2 26.3.1", "known_error": "In our tests on 28 metals, its plasma frequencies missed the measured ones by 13% in the median and were mostly too high, most of all in the magnets Fe and FeSn, at 1.7 and 2.6 times the measured."}, "notes": ["BoltzTraP2 interpolated the bands from 595 irreducible k-points. The sums over the Fermi surface are at 300 K, without spin–orbit coupling. The plasma frequency is Drude's, unscreened. All electrons are taken to have one mean free path λ, which isn't calculated. Correlations that make electrons heavier are left out."], "structure": {"cell": {"a": 6.96, "b": 12.079, "c": 7.281, "beta": 108.48}, "sites": [["Y", "4i", 0.2375, 0, 0.2329], ["Y", "8j", 0.2473, 0.3301, 0.231], ["Pt", "4g", 0, 0.1672, 0], ["Se", "2c", 0, 0, 0.5], ["Se", "4h", 0, 0.3374, 0.5], ["S", "2b", 0, 0.5, 0]], "relaxed_in": "r²SCAN", "starting_structure": "a calculated one from the Alexandria database"}, "values": {"plasma_frequency_eV": 2.27, "rms_fermi_velocity_1e5_m_per_s": 3.12, "resistivity_times_mean_free_path_1e-16_ohm_m2": 31.9, "lowest_plasma_frequency_eV": 2.01, "highest_plasma_frequency_eV": 2.6, "resistivity_times_mean_free_path_along_best_axis_1e-16_ohm_m2": 25.4, "resistivity_times_mean_free_path_along_worst_axis_1e-16_ohm_m2": 42.4}, "ground_state": {"method": "r²SCAN", "program": "dft", "energy_above_hull_meV_per_atom": 28, "magnetic_order": "none"}, "notes_on_the_results": {"notes": ["The plasma frequency is 2.60 eV at 12° from [101], 2.14 along b and 2.01 at 9° from [10−1], with a root mean square of 2.27. On their own k-mesh, these sums have 0.49 states per eV and atom at the Fermi level.", "The resistivity times λ is 25.4 × 10⁻¹⁶ Ω m² at 16° from the normal to the bc plane, 32.2 along b and 42.4 at 16° from c, with a harmonic mean of 31.9."]}, "run_times": {"this_property": ["r²SCAN single point with band energies, 5 runs (12 atoms, 180 k-points): from 15 s (bands at 88 k-points) to 32 s (bands at 595 k-points) on 16 vCPUs (AMD EPYC), summing to 1.9 min.", "BoltzTraP2, band interpolation and Boltzmann transport, 3 runs (12 atoms, 6 bands): from 3 s (88 irreducible k-points) to 4 s (595 irreducible k-points) on 4 vCPUs (Intel Xeon), summing to 10 s.", "Together these used 31 vCPU-minutes."]}}